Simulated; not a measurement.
{"formula": "Sr3W2O9", "space_group": "C2/c", "property": "point defect", "of": {"defect": "Tb on Sr's site", "site": ["Sr", "4e", 0, 0.2405, 0.25]}, "method": {"name": "HSE06 supercell at one k-point, with the atoms held where r²SCAN left them after a search in PBEsol, and corrected for its size, with the 4f electrons of Tb held in the core, as many as Tb³⁺ has", "program": "VASP 6.6.1, with our DFT code for the band gap and the permittivities, and pydefect 0.10.1 for the correction", "known_error": "This sort of defect wasn't checked systematically, but donors' levels deeper than 0.1 eV were 0.3 eV from measured ones on average, and anion vacancies' 0.5 eV; any level at which the 4f shell of Tb gains or loses an electron is missing, and so is any charge that needs one."}, "notes": ["Only the nearest neighbours are listed, so longer bonds may be left out.", "In such a compound of W, HSE06's gap may be too wide as well as too narrow, and the levels' depths err with it.", "The remaining notes are on the crystal's structure and ground state.", "The measured crystal that matches it was made under high pressure, and may be only metastable at normal pressure.", "In a wide-gap oxide of Ti, V, Nb, Ta, Mo or W, the gap in r²SCAN is typically 0 to 15% below the measured edge of absorption, by our tests."], "caution": "Some of these results are doubtful; see the notes after them.", "structure": {"cell": {"a": 9.666, "b": 5.585, "c": 13.778, "beta": 103.15}, "sites": [["Sr", "4e", 0, 0.2405, 0.25], ["Sr", "8f", 0.1036, 0.2517, 0.5629], ["W", "8f", 0.1988, 0.259, 0.844], ["O", "4e", 0, 0.7472, 0.25], ["O", "8f", 0.1163, 0.2061, 0.0906], ["O", "8f", 0.1202, 0.4829, 0.9124], ["O", "8f", 0.158, 0.0075, 0.4061], ["O", "8f", 0.2441, 0.4295, 0.2614]], "relaxed_in": "r²SCAN", "starting_structure": "a measured one from the Crystallography Open Database"}, "values": {"host_band_gap_eV": 4.3, "stable_charges": [1, 0], "further_charges_may_be_stable": true, "transition_levels": [{"charges": "+1/0", "above_valence_band_eV": 3.77, "below_conduction_band_eV": 0.53}]}, "ground_state": {"method": "r²SCAN", "program": "our DFT code", "energy_above_hull_meV_per_atom": 17, "magnetic_order": "none"}, "notes_on_the_results": {"notes": ["Charges from +1 to −1 were calculated, in a supercell of 84 atoms whose images lie 9.7 Å apart. There, at one mean-value k-point, away from Γ, VASP relaxed ten defect structures with PBEsol, and then, with r²SCAN, the best at each charge that the defect held. A relaxation stops, often at its first step in the second functional, once it is predicted to gain under 4 meV more in the first or 8 meV in the second, and that gain is counted. One that runs out of steps may have up to 50 meV left. The size correction (after Kumagai and Oba) uses a static permittivity of 20 to 72 by axis. Of two sites it is on the one that is lowest at a charge of +1, by 0.13 eV in PBEsol. Its other charges were started only there, and on another site its levels may differ.", "VASP then ran HSE06 on three of the defect's structures and on the perfect cell, with the atoms held. Those are the states that were stable in r²SCAN or might become so, and the hybrid hasn't tested any other charge. The valence-band top is the perfect cell's highest level, moved by r²SCAN's step from its k-point to the true top, and the gap of 4.3 eV is HSE06's by our DFT code. These values leave out spin–orbit coupling, which narrows the ground state's gap by 0.07 eV.", "As the Fermi level rises through the gap, the defect's charge goes from +1 to 0. (+1/0) lies 3.77 eV above the valence-band top and 0.53 eV below the conduction-band bottom. No negative state was found to be stable in the gap (but no starting structure put a second electron into the first one's distortion).", "Counting from the valence-band top, the study from r²SCAN's energies, in the same gap, has (+1/0) at 3.57 eV. That study's energy at a charge of 0 isn't plain r²SCAN's, whose self-interaction tends to spread a carrier. The trapped electron's energy is taken from its orbital, as calculated in the same structure without that carrier.", "At a charge of +1, it has 12 O at 2.37 to 3.12 Å, where Sr had 12 O at 2.56 to 3.06 Å. At a charge of 0, with one unpaired electron and 75% of the atoms' spin on one W, it has 11 O at 2.36 to 3.14 Å, where Sr had 12 O at 2.56 to 3.06 Å (of which 1 O is now 2.98 Å away).", "With self-interaction taken out, the study in r²SCAN traps an electron 0.73 eV from the conduction-band bottom, at a charge of 0. Methods can differ by half an eV or more on such a carrier, even on one structure.", "The 4f electrons of Tb are held in the core, so any band edge, level or trapping that they would bring is left out. At a charge of −1 the extra electrons spread widely from each of the search's usual starting structures that settled in PBEsol, whose conduction band lies too low. So four distorted starting structures were relaxed again at a k-point where that band lies 0.10 eV higher. None gave a settled structure with those electrons localised in the gap. A DX centre isn't ruled out."]}, "run_times": {"this_property": ["Our DFT code, r²SCAN single point (28 atoms, 30 k-points): 15 s on 4 vCPUs (Intel Xeon 6975P-C).", "Our DFT code, HSE06 single point with band energies (28 atoms, 15 k-points, bands at 5 k-points): 2.0 min on 16 vCPUs (AMD EPYC).", "Our DFT code, r²SCAN single point with band energies (28 atoms, 54 k-points, bands at 4 k-points): 16 s on 4 vCPUs (AMD EPYC 9R45).", "Our DFT code, r²SCAN DFPT Γ-point phonons, permittivity and Born charges with their ground state (28 atoms, 30 k-points, further k-points of its own for the field's response): 6 s on one H100 GPU.", "Our DFT code, r²SCAN DFPT Γ-point phonons with their ground state (28 atoms, 120 k-points): 3.7 min on 16 vCPUs (Intel Xeon).", "pydefect, finite-size charge corrections, 18 runs: 2 to 6 s each on 4 vCPUs, summing to 62 s.", "Its runs, timed or not, include those on the perfect crystal, and the semilocal search for the defect's structures."]}}